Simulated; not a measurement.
{"formula": "Cu2In2O5", "space_group": "Pna2_1", "property": "relaxed structure and formation energy", "method": {"name": "r²SCAN", "program": "dft", "known_error": "On oxides and halides in our tests, it missed measured formation enthalpies by 0.07 eV per atom and volumes by 1% on average. Its competing phases and elements may have used one too. Put on one zero, their energies agreed within 0.13 meV per atom in nine of ten, but about one magnetic run in fifty ended in another state."}, "notes": ["A learned potential took the relaxation's first steps, and DFT finished it. No distortion of lower symmetry was looked for, except any that an order of spins or orbitals brings, so the crystal may be unstable against one.", "The hull is built from a list of measured and predicted phases of these elements, in the same method. Most of those were relaxed by a learned potential and then loosely by DFT, which in a few left the potential's cell as it was.", "In our tests the cohesive energies of 22 transition metals missed by 0.4 eV per atom on average, and a compound carries its elements' errors in proportion.", "A label such as Cu1 counts that element's sites, in the structure's order.", "The formation energy is relative to fcc Cu, tetragonal In and O₂ molecules.", "r²SCAN can choose the wrong magnetic order, or give one to a crystal that really has none."], "caution": "Some of these results are doubtful; see the notes after them.", "structure": {"cell": {"a": 10.577, "b": 3.296, "c": 12.3}, "sites": [["Cu", "4a", 0.0095, 0.1627, 0], ["Cu", "4a", 0.24, 0.3471, 0.1062], ["In", "4a", 0.0384, 0.291, 0.7181], ["In", "4a", 0.2116, 0.2888, 0.3885], ["O", "4a", 0.071, 0.2112, 0.1503], ["O", "4a", 0.0775, 0.7758, 0.3594], ["O", "4a", 0.1244, 0.1897, 0.5528], ["O", "4a", 0.1724, 0.7915, 0.7467], ["O", "4a", 0.1787, 0.2955, 0.9557]], "relaxed_in": "r²SCAN", "before_relaxation": {"source": "a measured one from the Crystallography Open Database", "space_group": "Pna2_1", "cell": {"a": 10.557, "b": 3.281, "c": 12.32}, "sites": [["Cu", "4a", 0.0047, 0.1874, 0], ["Cu", "4a", 0.2394, 0.3471, 0.1056], ["In", "4a", 0.0333, 0.2708, 0.717], ["In", "4a", 0.2087, 0.265, 0.3857], ["O", "4a", 0.068, 0.218, 0.1467], ["O", "4a", 0.077, 0.792, 0.3557], ["O", "4a", 0.123, 0.207, 0.5467], ["O", "4a", 0.169, 0.758, 0.7417], ["O", "4a", 0.173, 0.276, 0.9527]]}}, "values": {"formation_energy_eV_per_atom": -1.346, "energy_above_hull_meV_per_atom": 25, "cohesive_energy_eV_per_atom": 4.32, "band_gap_eV": 1.06, "gap_is_direct": false, "least_direct_gap_eV": 1.13, "density_g_per_cm3": 6.77, "volume_Å3_per_atom": 11.91, "magnetic_order": "antiferromagnetic", "kind_of_order_is_decided_in_this_method": true, "net_moment_μB_per_formula_unit": 0.0, "dimensions_of_bonding": 3, "is_polar": true, "nearest_neighbours_Å": {"Cu–O": 1.92, "In–O": 2.13}, "neighbours": {"Cu1 and Cu2": "5 O (4 at 1.92 to 1.97 and 1 at 2.64 to 2.68 Å)", "In1 and In2": "6 O at 2.13 to 2.25 Å [InO₆ octahedron, angles 76 to 108°]", "O1 and O5": "2 Cu at 1.92 to 1.97 Å and 2 In at 2.16 to 2.19 Å", "O2 and O4": "1 Cu at 1.97 Å and 3 In at 2.13 to 2.24 Å", "O3": "4 Cu (2 at 1.94, 1 at 2.64 and 1 at 2.68 Å, the nearest two 108° apart) and 2 In at 2.25 Å"}, "shortest_distances_of_other_pairs_Å": {"Cu–Cu": 2.83, "Cu–In": 3.09, "In–In": 3.3}, "lowest_mixture_of_other_formulas": [{"formula": "In2O3", "space_group": "Ia-3", "share_of_atoms": 0.556, "formation_energy_eV_per_atom": -1.851, "structure_is_from": "the Materials Project"}, {"formula": "CuO", "space_group": "C2/c", "share_of_atoms": 0.444, "formation_energy_eV_per_atom": -0.771, "structure_is_from": "the Materials Project"}], "energy_above_that_mixture_meV_per_atom": 25}, "measured": ["Measured at an unlisted temperature: a = 10.557 Å, b = 3.281 Å and c = 12.320 Å (Freund and Müller-Buschbaum, Zeitschrift für anorganische und allgemeine Chemie, 1978; COD 2002190). The relaxed volume is 0.5% larger. In the measured cell, the relaxed fractional coordinates put every atom within 0.12 Å of its measured place.", "Measured: volume 11.85 Å³/atom (diffraction)."], "notes_on_the_results": {"notes": ["Through its 5 O, each Cu shares edges with 2 Cu and 4 In, and corners with 4 Cu (Cu–O–Cu 90 to 163°) and 3 In. Through its 6 O, each In shares edges with 4 Cu and 2 In, and corners with 3 Cu and 5 In (In–O–In 116 to 163°).", "Another structure of this formula, one from the Materials Project in space group P2/c, is level with the crystal, and has nearly the same volume.", "The relaxed crystal is itself among the listed phases, one from the Materials Project, and the Materials Project or the COD lists a sample in its space group.", "The band gap is indirect, from the zone-boundary point k = (0, 0.5, 0.5) to Γ. The least direct gap lies at Γ. Here k is in the reciprocal axes of the conventional cell.", "Without a U, the gap in r²SCAN of a compound with moments on an open d shell can be several times too narrow."]}, "run_times": {"relaxation_and_ground_state": ["The learned potential PET-MAD, first guess at the structure, which DFT may not use (36 atoms): 17 s on 4 vCPUs (AMD EPYC).", "r²SCAN single point, 4 runs (36 atoms, 24 k-points): from 24 s (light settings) to 51 s (spin-polarised) on 4 vCPUs (AMD EPYC), summing to 2.6 min.", "r²SCAN single point, 47 runs (spin-polarised): from 12 s (36 atoms, 24 k-points, light settings) to 77 s (36 atoms, 108 k-points) on 16 vCPUs (AMD EPYC), summing to 18 min.", "r²SCAN relaxation (36 atoms, 60 k-points, spin-polarised, 5 steps): 75 s on 16 vCPUs (AMD EPYC).", "r²SCAN single point with band energies, 2 runs (36 atoms, 108 k-points, spin-polarised): 73 s (bands at 10 k-points) and 1.7 min (bands at 56 k-points) on 16 vCPUs (AMD EPYC).", "Together these used 6.2 vCPU-hours."]}}